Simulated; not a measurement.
{"formula": "InSe", "space_group": "C2/m", "property": "band gap", "method": {"name": "HSE06, without phonons or spin–orbit coupling, but for the values that name the coupling", "program": "dft", "known_error": "In our tests on 150 semiconductors to which it gave 1 to 4 eV, HSE06 missed the measured gap by 0.3 eV on average, and was up to about 1 eV too narrow in ionic ones."}, "notes": ["HSE06's band edges were sought on its k-mesh, at points where the ground state's bands lie at or near their edges, and where its own levels pointed to a narrower gap. So a place that symmetry doesn't fix is usually taken from those bands, and is only rough.", "Coordinates of k are in the reciprocal axes of the conventional cell.", "The remaining notes are on the crystal's structure and ground state.", "A crystal with this formula and space group has been made, but this one began from another, predicted structure, and needn't have the same arrangement of atoms."], "caution": "The crystal's structure or ground state is in some doubt; see the notes after the results.", "structure": {"cell": {"a": 11.366, "b": 4.035, "c": 6.113, "beta": 121.91}, "sites": [["In", "4i", 0.1393, 0, 0.0792], ["Se", "4i", 0.1883, 0, 0.6856]], "relaxed_in": "r²SCAN+rVV10", "starting_structure": "a calculated one from the Alexandria database"}, "values": {"band_gap_eV": 1.9, "gap_type": "indirect", "valence_top_at": "near k = (0.83, 0, −0.19)", "conduction_bottom_at": "near k = (0.67, 0, −0.08)", "least_direct_gap_eV": 1.94, "least_direct_gap_at": "near k = (0.73, 0, −0.08)", "band_gap_with_spin_orbit_eV": 1.87}, "measured": ["Measured on InSe (phase not stated): band gap 1.3 eV (300 K).", "Measured on InSe (phase not stated): band gap 1.19 eV (single crystal, 293 K).", "Measured on InSe (layered): smallest direct gap 1.42 eV (optical).", "Measured on InSe (hexagonal layered): smallest direct gap 1.4 eV."], "ground_state": {"method": "r²SCAN+rVV10", "program": "dft", "energy_above_hull_meV_per_atom": 36, "band_gap_eV": 1.53, "magnetic_order": "none"}, "notes_on_the_results": {"notes": ["At their nearest, the two edges' k-points lie 0.11 Å⁻¹ apart.", "The gap with spin–orbit coupling is HSE06's, less the 0.03 eV that the coupling takes from the gap in r²SCAN on this structure.", "The remaining notes are on the crystal's structure and ground state.", "The crystal lies 36 meV per atom above another structure of this formula, one from the Materials Project in space group R3m."]}, "run_times": {"this_property": ["HSE06 single point with band energies (4 atoms, 80 k-points, bands at 4 k-points): 15 s on 16 vCPUs (AMD EPYC).", "r²SCAN single point, 2 runs (4 atoms): 6 s (80 k-points) and 9 s (320 k-points) on 4 vCPUs (AMD EPYC).", "r²SCAN single point with band energies, 4 runs (4 atoms, 80 k-points): from 5 s (bands at 15 k-points) to 12 s (bands at 154 k-points) on 4 vCPUs (AMD EPYC), summing to 30 s.", "r²SCAN+SOC single point with band energies (4 atoms, 80 k-points, with a search for the band edges over many further k-points): 6 s on 16 vCPUs (AMD EPYC).", "Together these used 8.6 vCPU-minutes.", "Of these, the runs added for a study of the band edges with spin–orbit coupling (methods run: r²SCAN, r²SCAN+SOC) used 4.6 vCPU-minutes.", "A calculation may also rest on runs that weren't added for it."]}}